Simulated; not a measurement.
{"formula": "FeB4", "space_group": "Pnnm", "property": "electron–phonon coupling and superconductivity", "method": {"name": "An attempt at harmonic phonons and their coupling to the electrons by linear response in r²SCAN, without spin–orbit coupling, and then at the isotropic Eliashberg equations, with an assumed μ* of 0.13, the conventional value (arXiv:cond-mat/9604124), which we take at the phonons' root mean square energy", "program": "dft", "known_error": "In our tests on 39 superconductors it gave 0.3 to 5.5 times the measured transition temperature, and typically 1.3 times, on 20 its λ was typically 1.5 times the value inferred from experiment, and a few metals that hardly superconduct, or don't, got transitions of up to 12 K."}, "notes": ["The DFT code relaxed the crystal again in r²SCAN, where its volume is the same. Linear response gave its harmonic phonons and their coupling to the electrons, on a mesh that stands for a supercell 12 Å wide. The electrons' smearing of 0.4 eV, with which the phonons were calculated, can hide a weak charge-density wave. For the sums over the Fermi surface, the phonons and their coupling were interpolated onto a much denser mesh.", "The remaining notes are on the crystal's structure and ground state.", "The measured crystal that matches it was made under high pressure, and may be only metastable at normal pressure.", "r²SCAN puts the magnetic metals Cr, Fe and Co too low in energy beside many of their compounds, so one that has been made can seem unstable, most of all where that element is among its competing phases."], "caution": "Some of these results are doubtful; see the notes after them.", "values": {"electron_phonon_coupling_lambda": null, "superconducting_temperature_K": null}, "structure": {"cell": {"a": 4.516, "b": 5.251, "c": 2.997}, "sites": [["Fe", "2a", 0, 0, 0], ["B", "4g", 0.1618, 0.3731, 0], ["B", "4g", 0.2478, 0.6874, 0]], "relaxed_in": "r²SCAN", "starting_structure": "a measured one from the Crystallography Open Database"}, "measured": ["The measured superconducting critical temperature is 2.9 K, by magnetic susceptibility, on small phase-pure samples (Gou et al., arXiv:1304.5106, 2013).", "The measured Sommerfeld coefficient is 10.2 mJ/K² per mole of formula units, from the specific heat (quoted by Gou et al., arXiv:1312.6982, 2013).", "A measured coefficient includes the enhancement of the electrons' mass by phonons and by spin fluctuations."], "ground_state": {"method": "r²SCAN", "program": "dft", "energy_above_hull_meV_per_atom": 14, "magnetic_order": "ferromagnetic", "kind_of_order_is_decided_in_this_method": false}, "notes_on_the_results": {"notes": ["No value is given. The ground state has moments, which a run in PBEsol didn't keep, and this calculation is of the crystal without them.", "The run's numbers follow all the same. They may be far off.", "Coupling: λ = 1.17, with 0.36 states per eV per atom at r²SCAN's Fermi level. The density of states is averaged over much less than 0.1 eV, and a mean over that range differs from it. The phonons that couple have a logarithmic mean of 41.0 meV and a root mean square of 50.7 meV, so λ⟨ω²⟩ = 3017 meV². That product goes inversely as the mass of the atoms that move, so it weighs light atoms most, and compares the strength of scattering only between crystals of like masses. The highest phonon is 117.8 meV.", "Phonons under 35.8 meV give half of λ. By wavevector, the 38% of the zone that couples most strongly gives half. The three lowest of the 30 branches give 32%. By the atoms that move, Fe gives 0.61 and B gives 0.57.", "Transition: the isotropic Eliashberg equations give 36.8 K with an assumed repulsion of μ* = 0.13 at the phonons' root mean square energy, 42.8 K with 0.10 and 31.1 K with 0.16. McMillan's formula gives 36.6 K, and Allen and Dynes's 39.4 K.", "The anisotropic equations, which let the gap vary over the Fermi surface as it can in a clean crystal, and follow the density of states away from the Fermi level, give 37.9 K. At a quarter of that temperature, the middle 90% of the states at the Fermi level have gaps of 5.06 to 7.98 meV, a spread of 46% of their mean.", "The coupling makes the electrons 1 + λ = 2.17 times as heavy, and with that their heat capacity over the temperature is γ = 9.24 mJ/(mol K²) per formula unit. The bands alone give a plasma energy of E = 2.7 eV and a Fermi speed of v = 0.23 × 10⁶ m/s, in the mean over directions. Without defects, the London penetration depth is then ħc√(1 + λ)/E = 108 nm. Mitrović's fit gives a superconducting gap of Δ = 6.37 meV for the isotropic transition, and so a coherence length of ħv/(πΔ(1 + λ)) = 3.54 nm.", "With an eighth of the points on the mesh for the Fermi surface, λ comes out within 1%, and the transition 0.4 K lower. The density of states on the mesh for the Fermi surface is 4% below the converged one, so λ is probably about as much too low. The figure that is given for the states at the Fermi level is the converged one, and not the mesh's. The phonons' own mesh wasn't refined. At q = (0.5, 0, 0), q = (0.5, 0, 0.5), q = (0.5, 0.5, 0) and q = (0.5, 0.5, 0.5) in the reciprocal axes of the cell that is given, where a distortion would double the primitive cell, the phonons are merely interpolated, so an instability there could be missed.", "The remaining notes are on the crystal's structure and ground state.", "The magnetic order is undecided, since the lowest states are too close to rank with confidence. DFT often gives a metal weak moments that the real one lacks, so this one's may not be real."]}, "run_times": {"this_property": ["r²SCAN single point, 2 runs (10 atoms): 6 s (144 k-points) and 19 s (1,232 k-points) on 4 vCPUs.", "r²SCAN relaxation (10 atoms, 540 k-points, 6 steps): 12 s on 4 vCPUs (Intel Xeon 6975P-C).", "r²SCAN DFPT electron–phonon coupling with its ground state, Boltzmann resistivity and Eliashberg equations (10 atoms, 648 k-points, 24-point q-mesh, 12,288-point fine k- and q-mesh): 18 min on 60 vCPUs (Intel Xeon).", "Together these used 18 vCPU-hours."]}}